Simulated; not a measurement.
{"formula": "NbSbO4", "space_group": "Pna2_1", "property": "Seebeck coefficient against doping and temperature", "of": {"carriers": "electrons"}, "method": {"name": "Boltzmann equation at a constant relaxation time, on HSE06's bands with spin–orbit coupling, as our own script fitted them to its levels and r²SCAN's", "program": "The DFT code and BoltzTraP2 26.3.1", "known_error": "In our only tests with gaps over 1 eV in r²SCAN, on three oxides and TiCoSb, whose gaps reach 2.2 eV, it fell short of all 14 measured coefficients, typically by a third. Our checks add no k-points between the lines that a note describes, so a value can occasionally be off by several times what they show, above all where many bands cross near an edge, as in a supercell."}, "notes": ["Each mass is that of one parabolic band with as many electrons and the same conductivity or Seebeck coefficient.", "The values without an axis are for grains of all orientations side by side.", "While one sign of carrier conducts, the coefficient depends on how the relaxation time changes with energy, and not on its length. The second set of values has scattering in proportion to the density of states, which in doped crystals missed measurements by more, nearly always falling short, and sometimes had the wrong sign.", "Doping only moves the Fermi level in the static crystal's bands, which is crude at 10²¹ per cm³. Phonon drag and polarons are left out, and whether the crystal can be so doped or so heated isn't calculated.", "The remaining notes are on the crystal's structure and ground state.", "The gap in r²SCAN is typically 20 to 30% too narrow, by our tests."], "caution": "Some of these results are doubtful; see the notes after them.", "structure": {"cell": {"a": 5.567, "b": 4.93, "c": 11.915}, "sites": [["Nb", "4a", 0.1066, 0.014, 0], ["Sb", "4a", 0.0405, 0.4521, 0.253], ["O", "4a", 0.0768, 0.7025, 0.4361], ["O", "4a", 0.138, 0.2188, 0.5373], ["O", "4a", 0.1474, 0.8343, 0.8359], ["O", "4a", 0.1729, 0.1667, 0.1462]], "relaxed_in": "r²SCAN", "starting_structure": "a measured one from the Crystallography Open Database"}, "values": {"net_doping_per_cm3": [1e+18, 1e+19, 1e+20, 1e+21], "seebeck_coefficient_microvolt_per_K": {"300 K": [-732, -534, -338, -151], "600 K": [-801, -602, -404, -208], "900 K": [-834, -635, -437, -239]}, "seebeck_coefficient_with_scattering_by_density_of_states_microvolt_per_K": {"300 K": [-673, -475, -280, -113], "600 K": [-782, -583, -386, -201], "900 K": [-834, -636, -438, -245]}, "seebeck_coefficient_by_axis_microvolt_per_K": {"a": {"300 K": [-738, -540, -343, -160], "600 K": [-820, -622, -424, -230], "900 K": [-860, -662, -463, -266]}, "b": {"300 K": [-730, -531, -334, -145], "600 K": [-792, -593, -395, -198], "900 K": [-822, -623, -425, -226]}, "c": {"300 K": [-734, -535, -339, -155], "600 K": [-800, -602, -403, -206], "900 K": [-828, -630, -431, -232]}}, "conductivity_over_relaxation_time_1e18_per_ohm_m_s": {"300 K": [0.0069, 0.068, 0.68, 6.0], "600 K": [0.005, 0.05, 0.5, 4.7], "900 K": [0.0042, 0.042, 0.42, 4.0]}, "conductivity_over_relaxation_time_by_axis_1e18_per_ohm_m_s": {"a": {"300 K": [0.0043, 0.043, 0.43, 3.8], "600 K": [0.0035, 0.035, 0.35, 3.4], "900 K": [0.0033, 0.033, 0.33, 3.2]}, "b": {"300 K": [0.01, 0.1, 1.0, 8.9], "600 K": [0.0071, 0.071, 0.71, 6.5], "900 K": [0.0056, 0.056, 0.56, 5.3]}, "c": {"300 K": [0.006, 0.06, 0.59, 5.3], "600 K": [0.0044, 0.044, 0.44, 4.1], "900 K": [0.0036, 0.036, 0.36, 3.4]}}, "fermi_level_above_the_conduction_band_bottom_eV": {"300 K": [-0.16, -0.1, -0.04, 0.04], "600 K": [-0.38, -0.26, -0.13, -0.01], "900 K": [-0.61, -0.43, -0.25, -0.06]}, "conductivity_mass_in_electron_masses": {"300 K": [4.1, 4.1, 4.2, 4.7], "600 K": [5.6, 5.6, 5.6, 6.0], "900 K": [6.8, 6.8, 6.8, 7.1]}, "seebeck_mass_in_electron_masses": {"300 K": [6.4, 6.4, 6.4, 6.2], "600 K": [5.4, 5.4, 5.4, 5.1], "900 K": [4.6, 4.6, 4.6, 4.4]}, "highest_power_factor_over_relaxation_time_1e10_W_per_m_K2_s": {"300 K": 14, "600 K": 20, "900 K": 23}, "doping_at_that_power_factor_per_cm3": {"300 K": 8e+20, "600 K": 1e+21, "900 K": 1e+21}, "seebeck_coefficient_at_that_power_factor_microvolt_per_K": {"300 K": -172, "600 K": -208, "900 K": -239}, "gap_of_these_bands_eV": 3.7}, "ground_state": {"method": "r²SCAN", "program": "dft", "energy_above_hull_meV_per_atom": 0, "magnetic_order": "none"}, "notes_on_the_results": {"notes": ["The bands are r²SCAN's, corrected by a fit to HSE06's own levels at 38 k-points. Near the edges the fit misses a point that is left out of it by about 2 meV, on average.", "The bands have a gap of 3.70 eV, against a gap of 2.96 eV in r²SCAN with spin–orbit coupling.", "Within 0.3 eV of their bottom, the conduction bands have minima at the zone-boundary point k = (0, 0.5, 0.5) (one valley), at the zone-boundary point k = (0, 0.5, 0.5) (one valley, 0.02 eV higher), at a point near k = (0.43, 0.29, 0) (2 valleys, in one spin–orbit branch, 0.03 eV higher), at a point near k = (0.5, 0.31, 0) (2 valleys, in one spin–orbit branch, 0.03 eV higher) and further off at other points. Here k is in the reciprocal axes of the conventional cell. Valleys with a barrier of under 15 meV between them count as one. Where the coupling parts the spins, a valley that is named for a point may lie beside it. Where two bands cross, the interpolation can make the crossing look like a valley.", "The sums count the calculated bands' states within 1.2 eV of the band edges, with BoltzTraP2's limit on the Fermi function's argument (fd._FD_XMAX) set to 60. For the second set, our script finds the mean squared velocity at each energy in bins of 0.005 meV, on up to eight randomly shifted k-meshes.", "BoltzTraP2 interpolated the bands from 630 k-points that symmetry leaves distinct, and misses further points near the edges by about 1 meV. The crystal's lattice planes lie up to 11.9 Å apart, so each k-point near a band edge was put on a line of 16 across the zone, at right angles to those planes. As a check, the sums were repeated with lines of half as many, and with a Fourier series that is smoother from one line to the next, each time with other random shifts. That changes the given tables of Seebeck coefficients and conductivities by 4% or less, with a coefficient's size taken as at least 86 μV/K and at most 500.", "The highest power factor is sought among the dopings of 10¹⁷ to 10²¹ per cm³ that give the coefficient the carriers' own sign, and leave the Fermi level within 0.5 eV of the gap. At 600 and 900 K it is still rising at one of those limits."]}, "run_times": {"this_property": ["r²SCAN+SOC single point with band energies, 6 runs (24 atoms, 24 k-points): from 23 s (bands at 12 k-points) to 69 s (bands at 52 k-points) on 16 vCPUs (AMD EPYC), summing to 4.8 min.", "Gaussian-process model of a hybrid's correction to the bands, 3 runs: 2 s each on 4 vCPUs (AMD EPYC), summing to 6 s.", "HSE06+SOC single point with band energies, 5 runs (24 atoms, 18 k-points, bands at 6 k-points, light settings): 95 s to 2.1 min each on 32 vCPUs (AMD EPYC), summing to 9.6 min.", "r²SCAN+SOC single point with band energies, 7 runs (24 atoms, 24 k-points): from 2.2 min (bands at 68 k-points) to 3.5 min (bands at 69 k-points) on 16 vCPUs (Intel Xeon), summing to 20 min.", "BoltzTraP2, band interpolation and Boltzmann transport, 3 runs (24 atoms, 28 bands): from 37 s (350 irreducible k-points) to 54 s (630 irreducible k-points) on 4 vCPUs (AMD EPYC), summing to 2.4 min.", "BoltzTraP2, band interpolation and search for valleys (24 atoms, 28 bands, 156 irreducible k-points): 4 s on 4 vCPUs (AMD EPYC).", "Together these used 12 vCPU-hours."]}}